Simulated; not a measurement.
{"formula": "AgIrS2", "space_group": "R-3m", "property": "Mössbauer parameters", "of": {"nucleus": "193Ir"}, "method": {"name": "r²SCAN", "program": "dft", "known_error": "These runs use's own PAW data, which differ from the ground state's."}, "notes": ["Spin–orbit coupling is left out, which can move the gradients at and beside Ir. In our tests it moved some heavy elements' by next to nothing, and Bi's in Bi₂Se₃ by over half.", "The remaining notes are on the crystal's structure and ground state.", "r²SCAN puts Cu's and Ag's filled d levels too high, so such a compound's gap is typically 0.6 to 1.1 eV too narrow, and can close."], "values": {"sites": {"Ir": {"isomer_shift_mm_per_s": -0.47, "quadrupole_splitting_mm_per_s": 2.14, "Vzz_1e21_V_per_m2": 13.8, "asymmetry": 0, "Vzz_axis": "along c"}}}, "structure": {"cell": {"a": 3.571, "c": 21.307}, "sites": [["Ag", "3a", 0, 0, 0], ["Ir", "3b", 0, 0, 0.5], ["S", "6c", 0, 0, 0.1117]], "relaxed_in": "r²SCAN", "starting_structure": "a calculated one from the Alexandria database"}, "ground_state": {"method": "r²SCAN", "program": "dft", "energy_above_hull_meV_per_atom": 0, "magnetic_order": "none"}, "notes_on_the_results": {"notes": ["The parameters are for atoms at rest. Velocities are for the γ ray of 73 keV. The splitting has the sign of eQVzz, for the ground level's tabulated quadrupole moment Q of +751 mb (Stone, IAEA, INDC(NDS)-0833, 2021).", "By Löwdin's projections in the DFT code, Ir's d orbitals hold 7.85 electrons, and dxy + dx²−y² − (dxz + dyz)/2 − dz² is −0.02, with z along the axis of Vzz. These counts move charge from anions to cations, so they compare only between sites with like neighbours, and to about 0.03 electron. A positive imbalance makes Vzz more positive, but uneven p orbitals, which aren't counted, often outweigh it.", "The isomer shift is against Ir metal, from the density at the nucleus by a straight line that is fitted to the measured shifts of 7 sites. So few sites make the known error itself unsure, and five of them are complex ions, which we calculated in salts of our own choice."]}, "run_times": {"this_property": ["r²SCAN single point with electric field gradients (4 atoms, 578 k-points): 14 s on 4 vCPUs (Intel Xeon).", "r²SCAN single point (4 atoms, 578 k-points): 5 s on 4 vCPUs (AMD EPYC).", "Together these used 76 vCPU-seconds."]}}